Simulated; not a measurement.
{"formula": "Pd6Au5Te", "space_group": "Immm", "property": "relaxed structure and formation energy", "method": {"name": "r²SCAN", "program": "dft", "known_error": "On alloys and other crystals with few anions or none in our tests, it missed measured formation enthalpies by 0.05 eV per atom and volumes by 1.5% on average. Its competing phases and elements may have used any of our builds. Put on one zero, their energies agreed within 0.13 meV per atom in nine of ten, but about one magnetic run in fifty ended in another state."}, "notes": ["A learned potential took the relaxation's first steps, and DFT finished it. No distortion of lower symmetry was looked for, except any that an order of spins or orbitals brings, so the crystal may be unstable against one.", "The values with spin–orbit coupling rest on a further run, with no atom moved. All the others leave it out.", "The hull is built from a list of measured and predicted phases of these elements, in the same method. Most of those were relaxed by a learned potential and then loosely by DFT, which in a few left the potential's cell as it was.", "In our tests the cohesive energies of 22 transition metals missed by 0.4 eV per atom on average, and a compound carries its elements' errors in proportion.", "The states at the Fermi level are averaged over about 0.1 eV.", "A label such as Pd1 counts that element's sites, in the structure's order.", "The formation energy is relative to fcc Pd (ferromagnetic in r²SCAN, unlike the real metal; the moments lower that metal by about 10 meV per Pd atom), fcc Au and trigonal Te.", "Our list of phases has no other structure of this formula, so none was compared."], "values": {"formation_energy_eV_per_atom": -0.157, "energy_above_hull_meV_per_atom": 14, "cohesive_energy_eV_per_atom": 3.82, "band_gap_eV": 0.0, "states_at_fermi_level_per_eV_per_atom": 0.33, "unenhanced_sommerfeld_coefficient_mJ_per_K2_per_mol_of_atoms": 0.77, "density_g_per_cm3": 14.53, "volume_Å3_per_atom": 16.67, "magnetic_order": "none", "formation_energy_with_spin_orbit_eV_per_atom": -0.153, "band_gap_with_spin_orbit_eV": 0.0, "states_at_fermi_level_with_spin_orbit_per_eV_per_atom": 0.34, "dimensions_of_bonding": 3, "is_polar": false, "nearest_neighbours_Å": {"Pd–Te": 2.64, "Pd–Au": 2.72}, "neighbours": {"Pd1": "2 Te at 2.71 Å, 6 Au (2 at 2.83, 2 at 2.93 and 2 at 2.94 Å) and 5 Pd (4 at 2.97 and 1 at 3.26 Å)", "Pd2": "1 Te at 2.64 Å, 7 Au at 2.72 to 2.89 Å and 4 Pd (2 at 2.97 and 2 at 3.19 Å)", "Au1": "8 Pd (4 at 2.79 and 4 at 2.94 Å) and 4 Au at 2.97 Å [cuboctahedron]", "Au2": "8 Pd (2 at 2.83, 2 at 2.88 and 4 at 2.89 Å) and 4 Au (2 at 2.90 and 2 at 2.97 Å) [cuboctahedron]", "Au3": "8 Pd (2 at 2.72, 4 at 2.78 and 2 at 2.93 Å) and 2 Au at 2.90 Å", "Te": "8 Pd (4 at 2.64 and 4 at 2.71 Å) [TePd₈ cube]"}, "lowest_mixture_of_other_formulas": [{"formula": "PdAu", "space_group": "I4_1/amd", "share_of_atoms": 0.639, "formation_energy_eV_per_atom": -0.111, "structure_is_from": "our own calculations"}, {"formula": "Pd3Te2", "space_group": "R32", "share_of_atoms": 0.208, "formation_energy_eV_per_atom": -0.398, "structure_is_from": "OQMD"}, {"formula": "Pd4Au7", "space_group": "P-1", "share_of_atoms": 0.153, "formation_energy_eV_per_atom": -0.107, "structure_is_by_analogy": true}], "energy_above_that_mixture_meV_per_atom": 14}, "structure": {"cell": {"a": 4.338, "b": 7.218, "c": 12.78}, "sites": [["Pd", "4g", 0, 0.2742, 0], ["Pd", "8l", 0, 0.2346, 0.3411], ["Au", "2b", 0, 0.5, 0.5], ["Au", "4i", 0, 0, 0.1587], ["Au", "4j", 0.5, 0, 0.3097], ["Te", "2c", 0.5, 0.5, 0]], "relaxed_in": "r²SCAN", "before_relaxation": {"source": "a calculated one from the Alexandria database", "space_group": "Immm", "cell": {"a": 4.345, "b": 7.385, "c": 12.796}, "sites": [["Pd", "4g", 0, 0.2729, 0], ["Pd", "8l", 0, 0.2361, 0.3404], ["Au", "2b", 0, 0.5, 0.5], ["Au", "4i", 0, 0, 0.1589], ["Au", "4j", 0.5, 0, 0.3116], ["Te", "2c", 0.5, 0.5, 0]]}}, "notes_on_the_results": {"notes": ["The relaxed crystal is itself among the listed phases, one from Alexandria.", "No lower state came from starting with parallel spins."]}, "run_times": {"relaxation_and_ground_state": ["The learned potential PET-MAD, first guess at the structure, which DFT may not use (12 atoms): 14 s on 4 vCPUs (AMD EPYC).", "r²SCAN single point, 4 runs (12 atoms): from 17 s (192 k-points, light settings) to 38 s (192 k-points, spin-polarised, light settings) on 4 vCPUs (Intel Xeon), summing to 1.8 min.", "r²SCAN single point (12 atoms, 480 k-points): 20 s on 16 vCPUs (Intel Xeon).", "r²SCAN relaxation (12 atoms, 192 k-points, 5 steps): 10 s on 16 vCPUs (Intel Xeon).", "r²SCAN single point with band energies (12 atoms, 243 k-points, bands at 193 k-points): 22 s on 16 vCPUs (Intel Xeon).", "r²SCAN single point with density of states (12 atoms, 135 k-points, 1,080-point k-mesh for the density of states): 32 s on 16 vCPUs (Intel Xeon).", "r²SCAN+SOC single point with density of states (12 atoms, 135 k-points, 1,080-point k-mesh for the density of states): 73 s on 16 vCPUs (Intel Xeon).", "Together these used 50 vCPU-minutes."]}}